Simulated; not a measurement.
{"formula": "Sr5Cr3F19", "space_group": "P1", "property": "relaxed structure and formation energy", "method": {"name": "r²SCAN+U (U = 1 eV on Cr)", "program": "dft", "known_error": "On oxides and halides with a U in our tests, it missed measured formation enthalpies by 0.03 eV per atom and volumes by 1% on average. Its competing phases and elements may have used any of our builds. Put on one zero, their energies agreed within 0.13 meV per atom in nine of ten, but about one magnetic run in fifty ended in another state."}, "notes": ["DFT took every step of the relaxation. No distortion of lower symmetry was looked for, except any that an order of spins or orbitals brings, so the crystal may be unstable against one.", "The hull is built from a list of measured and predicted phases of these elements, in the same method. Most of those were relaxed by a learned potential and then loosely by DFT, which in a few left the potential's cell as it was.", "The energies of the metals with a U, and of O₂, F₂ and Cl₂, each have a shift that is fitted to measured formation enthalpies.", "In our tests on fluorides of Cr and Co, the method favoured the metal's higher valence by about 0.2 eV per metal atom, which bears on the energy above the hull.", "A label such as Sr1 counts that element's sites, in the structure's order.", "The formation energy is relative to fcc Sr (ferromagnetic in r²SCAN, unlike the real metal; the moments lower that metal by about 8 meV per Sr atom), Cr's fitted energy and F₂'s fitted energy.", "Our list of phases has no other structure of this formula, so none was compared.", "In our tests on five chlorides and bromides, the gap in r²SCAN with a U was up to 1.5 eV too narrow. We have tested no fluoride, whose gap may be several eV too narrow.", "r²SCAN+U can choose the wrong magnetic order, or give one to a crystal that really has none."], "caution": "Some of these results are doubtful; see the notes after them.", "structure": {"cell": {"a": 7.249, "b": 10.623, "c": 10.745, "alpha": 84.03, "beta": 71.96, "gamma": 70.05}, "sites": [["Sr", "1a", 0, 0, 0], ["Sr", "1a", 0.004, 0.6861, 0.7982], ["Sr", "1a", 0.1717, 0.8457, 0.3097], ["Sr", "1a", 0.3394, 0.1856, 0.6421], ["Sr", "1a", 0.5084, 0.3482, 0.1443], ["Sr", "1a", 0.5276, 1.0331, 0.9359], ["Sr", "1a", 0.5521, 0.7901, 0.6234], ["Sr", "1a", 0.6923, 0.3593, 0.7486], ["Sr", "1a", 0.8104, 0.6884, 0.1912], ["Sr", "1a", 0.9738, 0.248, 0.3018], ["Cr", "1a", 0.0289, 0.5264, 0.4629], ["Cr", "1a", 0.0964, 0.3517, 0.9526], ["Cr", "1a", 0.4135, 0.6865, 0.9899], ["Cr", "1a", 0.5231, 0.5145, 0.4771], ["Cr", "1a", 0.5735, 0.0376, 0.304], ["Cr", "1a", 0.9412, 1.0052, 0.6278], ["F", "1a", -0.0464, 0.0474, 0.4496], ["F", "1a", 0.0154, 0.1578, 0.6448], ["F", "1a", 0.1546, 0.3649, 0.5308], ["F", "1a", 0.1109, 0.0555, 0.1755], ["F", "1a", 0.1706, 0.6936, 0.1323], ["F", "1a", 0.2108, 0.8805, 0.5692], ["F", "1a", 0.1748, 0.169, 0.904], ["F", "1a", 0.1267, 0.4542, 0.2894], ["F", "1a", 0.2542, 0.2874, 0.075], ["F", "1a", 0.2565, 0.587, 0.4473], ["F", "1a", 0.2512, 0.7489, 0.8706], ["F", "1a", 0.3486, 0.8686, 0.0314], ["F", "1a", 0.3059, 0.1625, 0.345], ["F", "1a", 0.3351, 0.3541, 0.8136], ["F", "1a", 0.4022, 0.9723, 0.7668], ["F", "1a", 0.4868, 0.8956, 0.273], ["F", "1a", 0.5451, 0.9955, 0.4845], ["F", "1a", 0.4841, 0.5004, 0.9526], ["F", "1a", 0.4231, 0.5844, 0.6519], ["F", "1a", 0.5486, 0.6378, 0.1226], ["F", "1a", 0.5489, 0.681, 0.4143], ["F", "1a", 0.5392, 0.3424, 0.5488], ["F", "1a", 0.6426, 0.4466, 0.3061], ["F", "1a", 0.6412, 0.7034, 0.8499], ["F", "1a", 0.6079, 0.0863, 0.1256], ["F", "1a", 0.7084, 0.2099, 0.9278], ["F", "1a", 0.6634, 0.1242, 0.7006], ["F", "1a", 0.6648, 0.1853, 0.3095], ["F", "1a", 0.8512, 0.8556, 0.628], ["F", "1a", 0.8046, 0.8314, 0.0025], ["F", "1a", 0.8023, 0.456, 0.4907], ["F", "1a", 0.8496, 0.9129, 0.2416], ["F", "1a", 0.8912, 0.5962, 0.6328], ["F", "1a", 0.9302, 0.9537, 0.8035], ["F", "1a", 0.8723, 0.3251, 0.0892], ["F", "1a", 0.9093, 0.6992, 0.3978], ["F", "1a", 0.954, 0.4026, 0.8245], ["F", "1a", 1.0189, 0.5373, -0.0055]], "relaxed_in": "r²SCAN+U (U = 1 eV on Cr)", "before_relaxation": {"source": "a calculated one from the Materials Project", "space_group": "P1", "cell": {"a": 7.395, "b": 10.843, "c": 10.918, "alpha": 84.63, "beta": 72.28, "gamma": 71.98}, "sites": [["Sr", "1a", 0, 0, 0], ["Sr", "1a", 0.001, 0.6744, 0.805], ["Sr", "1a", 0.1909, 0.8201, 0.3015], ["Sr", "1a", 0.3458, 0.1738, 0.6544], ["Sr", "1a", 0.5264, 0.3198, 0.1536], ["Sr", "1a", 0.5295, 0.993, 0.9626], ["Sr", "1a", 0.5438, 0.7743, 0.6429], ["Sr", "1a", 0.7068, 0.3346, 0.758], ["Sr", "1a", 0.8198, 0.6683, 0.2029], ["Sr", "1a", 0.9982, 0.2157, 0.3139], ["Cr", "1a", 0.052, 0.5024, 0.4808], ["Cr", "1a", 0.1072, 0.3318, 0.9659], ["Cr", "1a", 0.419, 0.6626, 0.9957], ["Cr", "1a", 0.5497, 0.4954, 0.4751], ["Cr", "1a", 0.5883, 0.0156, 0.3149], ["Cr", "1a", 0.9461, 0.98, 0.6445], ["F", "1a", 0.0224, 0.0109, 0.4601], ["F", "1a", 0.041, 0.1142, 0.6861], ["F", "1a", 0.0941, 0.3318, 0.5558], ["F", "1a", 0.127, 0.0313, 0.1812], ["F", "1a", 0.1815, 0.6533, 0.1309], ["F", "1a", 0.1913, 0.8384, 0.6317], ["F", "1a", 0.2147, 0.1473, 0.9247], ["F", "1a", 0.2305, 0.4354, 0.3195], ["F", "1a", 0.2319, 0.2967, 0.1052], ["F", "1a", 0.2567, 0.5522, 0.5284], ["F", "1a", 0.2893, 0.6965, 0.8591], ["F", "1a", 0.3139, 0.8472, 0.0331], ["F", "1a", 0.3387, 0.1505, 0.3321], ["F", "1a", 0.3389, 0.3475, 0.8263], ["F", "1a", 0.4151, 0.9602, 0.7787], ["F", "1a", 0.4925, 0.883, 0.2695], ["F", "1a", 0.5168, 0.9807, 0.4979], ["F", "1a", 0.5285, 0.4768, 0.9643], ["F", "1a", 0.5321, 0.5418, 0.6455], ["F", "1a", 0.5339, 0.651, 0.1363], ["F", "1a", 0.5466, 0.6706, 0.4188], ["F", "1a", 0.5562, 0.3253, 0.5435], ["F", "1a", 0.6181, 0.4383, 0.3012], ["F", "1a", 0.6432, 0.7048, 0.8684], ["F", "1a", 0.6491, 0.0605, 0.1334], ["F", "1a", 0.678, 0.1884, 0.936], ["F", "1a", 0.6902, 0.1162, 0.6777], ["F", "1a", 0.6966, 0.1535, 0.3295], ["F", "1a", 0.8392, 0.8411, 0.6319], ["F", "1a", 0.8427, 0.807, 0.0195], ["F", "1a", 0.8475, 0.4527, 0.4255], ["F", "1a", 0.8507, 0.8849, 0.2708], ["F", "1a", 0.8781, 0.5739, 0.6465], ["F", "1a", 0.8804, 0.939, 0.8266], ["F", "1a", 0.8906, 0.2833, 0.0957], ["F", "1a", 0.9765, 0.6701, 0.4011], ["F", "1a", 0.9815, 0.3528, 0.8311], ["F", "1a", 0.9978, 0.5173, 0.0001]]}}, "values": {"formation_energy_eV_per_atom": -3.725, "energy_above_hull_meV_per_atom": 4, "band_gap_eV": 2.92, "gap_is_direct": true, "least_direct_gap_eV": 2.92, "density_g_per_cm3": 4.29, "volume_Å3_per_atom": 13.7, "magnetic_order": "ferromagnetic", "kind_of_order_is_decided_in_this_method": false, "net_moment_μB_per_formula_unit": 9.0, "dimensions_of_bonding": 3, "is_polar": true, "nearest_neighbours_Å": {"Cr–F": 1.84, "Sr–F": 2.32}, "neighbours": {"Sr1, Sr6 and Sr8": "9 F at 2.37 to 2.97 Å [more F from 3.15 Å]", "Sr2": "9 F at 2.46 to 3.13 Å [1 more F at 3.37 Å]", "Sr3": "11 F at 2.42 to 3.17 Å [1 more F at 3.48 Å]", "Sr4": "8 F at 2.37 to 2.71 Å [1 more F at 3.18 Å]", "Sr5": "10 F (8 at 2.45 to 2.68 and 2 at 3.13 to 3.17 Å) [1 more F at 3.67 Å]", "Sr7": "10 F at 2.33 to 2.97 Å", "Sr9": "10 F (8 at 2.41 to 2.63 and 2 at 3.10 to 3.18 Å)", "Sr10": "9 F at 2.32 to 2.84 Å [1 more F at 3.35 Å]", "Cr1, Cr2, Cr3, Cr4, Cr5 and Cr6": "6 F at 1.84 to 1.96 Å [CrF₆ octahedron, angles 81 to 106°]", "F1, F2, F5, F14, F16, F17, F18, F21, F22, F24, F28, F29, F33, F35 and F38": "1 Cr at 1.88 to 1.93 Å and 2 Sr at 2.42 to 2.75 Å", "F3 and F13": "1 Cr at 1.84 to 1.89 Å and 1 Sr at 2.37 to 2.44 Å", "F4 and F15": "3 Sr at 2.32 to 2.51 Å", "F6": "1 Cr at 1.90 Å and 2 Sr at 2.56 and 2.96 Å", "F7, F9, F19, F27, F32, F34 and F36": "1 Cr at 1.89 to 1.94 Å and 3 Sr at 2.45 to 2.97 Å", "F8, F12 and F23": "1 Cr at 1.87 to 1.92 Å and 3 Sr (2 at 2.48 to 2.75 and 1 at 2.89 to 3.18 Å)", "F10": "2 Cr at 1.92 and 1.94 Å (137° apart) and 1 Sr at 2.95 Å", "F11, F20 and F37": "1 Cr at 1.90 to 1.92 Å and 3 Sr (1 at 2.46 to 2.47 and 2 at 2.87 to 3.18 Å)", "F25": "1 Cr at 1.89 Å and 3 Sr (1 at 2.45, 1 at 2.62 and 1 at 2.64 Å)", "F26": "4 Sr at 2.37 to 2.74 Å", "F30": "4 Sr at 2.41 to 2.63 Å", "F31": "2 Cr at 1.95 and 1.96 Å (139° apart) and 2 Sr at 2.82 and 2.84 Å"}, "shortest_distances_of_other_pairs_Å": {"Sr–Cr": 3.51, "Cr–Cr": 3.59, "Sr–Sr": 3.59}, "lowest_mixture_of_other_formulas": [{"formula": "SrCrF5", "space_group": "P2_12_12_1", "share_of_atoms": 0.778, "formation_energy_eV_per_atom": -3.578, "structure_is_by_analogy": true}, {"formula": "SrF2", "space_group": "Fm-3m", "share_of_atoms": 0.222, "formation_energy_eV_per_atom": -4.254, "structure_is_from": "the Materials Project"}], "energy_above_that_mixture_meV_per_atom": 4}, "notes_on_the_results": {"notes": ["The lowest orders that were compared lie within 1 meV per magnetic atom of each other, so in this method the crystal would order only below about 10 K, if at all, unless other pairs of spins couple more strongly.", "The crystal's relaxation moved far from the starting structure.", "Through its 8 to 11 F, each Sr shares faces with 1 to 3 Sr and 0 to 1 Cr, edges with 1 to 5 Sr and 1 to 3 Cr, and corners with 2 to 6 Sr and 2 to 5 Cr. Through its 6 F, each Cr shares a face with 0 to 1 Sr, edges with 2 to 4 Sr, and corners with 3 to 7 Sr and 0 to 2 Cr (Cr–F–Cr 137 to 139°).", "The magnetic order is undecided, since the lowest states are too close to rank with confidence.", "Occupations of the d shells' natural orbitals, out of 1 for each spin, with U = 1 eV on Cr: Cr1, majority 0.98, 0.97 × 2, 0.26, 0.22 and minority 0.21, 0.18, 0.10, 0.09, 0.08; Cr6, majority 0.98, 0.97 × 2, 0.24 × 2 and minority 0.20 × 2, 0.09 × 2, 0.08; Cr5, majority 0.98, 0.97 × 2, 0.24 × 2 and minority 0.20 × 2, 0.09 × 3; Cr4, majority 0.98 × 2, 0.97, 0.26, 0.22 and minority 0.21, 0.18, 0.10, 0.09, 0.08. Other sites are left out.", "The band gap is direct, at the zone-boundary point k = (0, 0, 0.5). Both edges of the gap belong to the majority spin. The conduction bands are as low at Γ, to within 0.01 eV. Here k is in the reciprocal axes of the conventional cell."]}, "run_times": {"relaxation_and_ground_state": ["The learned potential PET-OMat, first guess at the structure, which DFT may not use (54 atoms): 21 s on 4 vCPUs (AMD EPYC).", "r²SCAN+U single point, 3 runs (spin-polarised): from 4 s (108 atoms, 6 k-points, light settings) to 5 s (54 atoms, 18 k-points) on one H100 GPU, summing to 14 s.", "r²SCAN+U single point, 15 runs (spin-polarised): from 14 s (54 atoms, 12 k-points, light settings) to 4.8 min (108 atoms, 30 k-points) on 16 vCPUs, summing to 30 min.", "r²SCAN+U single point, 90 runs (light settings): from 42 s (54 atoms, 12 k-points, spin-polarised) to 8.2 min (54 atoms, 12 k-points) on 4 vCPUs, summing to 3.1 h.", "r²SCAN+U relaxation (54 atoms, 18 k-points, spin-polarised, 8 steps): 2.1 min on 16 vCPUs (AMD EPYC).", "r²SCAN+U relaxation, 2 runs (54 atoms, spin-polarised): 5 s (18 k-points, 2 steps) and 9 s (12 k-points, 10 steps) on one H100 GPU.", "r²SCAN+U single point with band energies, 2 runs (54 atoms, 60 k-points, spin-polarised): 4.2 min (bands at 45 k-points) and 5.9 min (bands at 95 k-points) on 16 vCPUs (AMD EPYC).", "Together these used 24 vCPU-hours and 29 s of an H100."]}}